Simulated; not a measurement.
{"material": "amorphous Sb₁₀Te₈₃Se₇", "family": "selector and phase-change alloys", "design": {"base": "Te", "second": "Se", "second_percent": 7, "third": "Sb", "third_percent": 10, "fourth": null, "fourth_percent": 0}, "nominal_atomic_percent": {"Sb": 10.0, "Se": 7.0, "Te": 83.0}, "method": "One cell of this glass. A learned potential (a NEP) made a melt of about 100 atoms at 1400 K. The DFT code then cooled it on r²SCAN+rVV10's own forces, from 1200 to 300 K at 14 K/ps under 0.3 GPa, at Γ, with large-core PAW datasets, a cutoff of 300 eV, a smearing of 0.15 eV, steps of 10 fs and a loose convergence of the electrons. It then relaxed the atoms and the volume at 0 K, with its usual datasets. One cell's values scatter about the glass's. The load was chosen to bring six trial glasses near their measured densities when a learned potential cooled them. So fast a quench leaves more disorder than a real glass has, and the composition may really crystallise or unmix. The DFT code calculated the cells in r²SCAN+rVV10 at Γ, without spin. A cell counts as relaxed if no force is over 0.15 eV/Å. A learned potential proposes how the ions follow a strain or a field, and directions in which it slides are pinned. That can leave one cell's modulus a fifth too high. The moduli are Voigt's averages, an upper bound. Neighbours are counted within 0.4 Å of the sum of their covalent radii but not across four-membered rings, and their means are over the atoms. The mean bond length averages each kind of bond's median. The formation energy is from the elements' crystals, in the same build and at the same cutoff but on their own k-meshes, with no correction. The electrons' responses are plain r²SCAN's. ε∞ and the Born charges are by perturbation theory, on a shifted 2×2×2 mesh. The spectrum is the DFT code's, of independent electrons on a 2×2×2 mesh, with the empty bands raised by HSE06's shift. Tauc's line is fitted where α is 100,000 to 400,000 per cm. The index is at 1550 nm, from that spectrum alone. The index leaves out the defects' absorption, below the Tauc gap or under 0.25 eV in r²SCAN. A nearly gapless cell's index can be a fifth from the others'. In plain r²SCAN this cell's gap is 0.25 eV at Γ, but it has none on the spectrum's mesh, so a gap at Γ overstates its band gap.", "check_against_measurements": "None of these values has been checked against measurements.", "atoms_in_the_cell": {"Sb": 10, "Se": 7, "Te": 83}, "density_g_per_cm3": 5.685, "youngs_modulus_gpa": null, "mean_coordination": 2.28, "mean_bond_length_angstrom": 2.818, "formation_energy_ev_per_atom": 0.075, "refractive_index": 5.157, "bulk_modulus_gpa": null, "shear_modulus_gpa": null, "hse06_gap_between_levels_at_gamma_ev": 0.407, "failures": ["It gave no response to a field. Its gap in r²SCAN is under 0.25 eV, at Γ or on a 2×2×2 mesh, which is too narrow for a response to a field."], "structure_relaxed_by_dft": {"cubic_cell_side_angstrom": 15.341, "positions_angstrom": {"Sb": [[3.928, 13.842, 4.343], [12.492, 1.955, 1.465], [13.618, 9.959, 2.068], [2.09, 13.425, 13.201], [6.199, 2.212, 9.369], [2.364, 9.753, 2.519], [5.378, 12.834, 10.834], [12.688, 3.67, 5.121], [3.016, 10.914, 7.534], [2.321, 7.273, 7.216]], "Se": [[4.403, 8.81, 6.815], [6.655, 0.847, 15.301], [2.618, 11.742, 5.06], [0.06, 4.864, 8.904], [0.162, 8.276, 2.507], [5.198, 9.535, 15.084], [12.847, 8.974, 14.978]], "Te": [[2.171, 5.672, 12.946], [5.914, 7.534, 3.442], [14.432, 2.12, 6.798], [15.163, 13.688, 11.364], [9.245, 3.52, 0.493], [4.936, 12.527, 0.21], [14.669, 7.135, 9.912], [4.129, 15.06, 6.866], [7.926, 4.456, 9.714], [11.813, 10.439, 6.612], [10.264, 11.469, 1.028], [12.747, 3.403, 14.349], [14.206, 0.758, 12.822], [4.516, 15.335, 0.994], [10.562, 0.292, 0.132], [14.797, 0.287, 1.191], [11.501, 7.576, 11.564], [14.474, 4.464, 3.072], [10.29, 14.02, 4.181], [11.932, 11.965, 9.592], [3.32, 6.544, 3.569], [10.257, 1.493, 7.452], [9.072, 5.877, 5.178], [13.088, 11.893, 4.668], [10.828, 5.169, 8.056], [6.533, 6.687, 0.755], [10.215, 7.487, 14.383], [3.467, 2.08, 5.26], [10.661, 1.35, 11.723], [8.065, 14.213, 9.712], [6.577, 10.019, 11.246], [14.992, 4.934, 14.849], [11.995, 13.247, 15.16], [11.839, 8.181, 3.47], [7.814, 15.143, 3.537], [3.306, 2.925, 1.211], [1.024, 1.577, 14.395], [1.269, 14.263, 9.008], [6.531, 12.713, 4.394], [5.39, 12.405, 7.97], [8.441, 3.857, 12.511], [2.963, 5.843, 0.857], [5.908, 1.706, 12.102], [12.976, 6.07, 6.494], [5.768, 10.569, 2.196], [14.525, 10.436, 8.15], [3.13, 11.261, 11.81], [0.265, 11.748, 14.68], [14.595, 0.147, 4.904], [6.133, 3.104, 3.196], [15.158, 3.028, 10.735], [7.826, 6.5, 13.207], [2.743, 8.863, 15.143], [9.057, 7.564, 1.812], [0.379, 8.97, 6.038], [5.271, 7.906, 9.985], [9.03, 10.771, 9.862], [12.2, 5.796, 2.149], [2.356, 2.949, 11.9], [6.834, 4.934, 6.712], [4.823, 6.395, 12.315], [11.876, 4.921, 10.652], [14.622, 7.663, 13.725], [8.961, 2.956, 3.31], [12.24, 1.277, 9.401], [15.048, 10.296, 11.895], [1.325, 1.432, 3.235], [9.91, 8.193, 9.206], [9.731, 14.153, 6.964], [4.366, 4.366, 8.755], [3.814, 0.115, 10.924], [12.349, 10.848, 12.063], [6.425, 3.55, 0.349], [2.179, 3.363, 7.344], [9.709, 14.092, 11.896], [8.292, 8.325, 6.489], [1.259, 12.35, 1.958], [14.877, 13.055, 7.001], [7.277, 2.246, 5.865], [1.942, 8.128, 9.889], [7.307, 13.178, 14.056], [9.294, 10.47, 5.096], [8.665, 10.739, 14.22]]}}, "notes_on_the_results": {"why_null": "Values of youngs_modulus_gpa, bulk_modulus_gpa and shear_modulus_gpa that aren't known to be sound are left out."}, "run_times": ["melt and quench on a learned NEP in LAMMPS, and an anneal on PET-MAD-S 1.6, of which only 4 hot melts are used here, 6 runs (100 atoms): 753 to 1,094 s each on 4 vCPUs (AMD EPYC).", "r²SCAN+rVV10 dynamics in the DFT code, for one of a quench's four stages, 16 runs (100 atoms): 175 to 256 s each on one H100.", "r²SCAN+rVV10 relaxation, 4 runs (100 atoms): 135 to 487 s each on 8 vCPUs (Intel Xeon).", "r²SCAN optical spectrum and HSE06 levels in the DFT code, 4 runs (100 atoms): 190 to 348 s each on 16 vCPUs (AMD EPYC, Intel Xeon).", "r²SCAN+rVV10 elastic constants in the DFT code, with the ions' moves proposed by the learned potential PET-MAD-S 1.6, 4 runs (100 atoms): 250 to 598 s each on 16 vCPUs (AMD EPYC, Intel Xeon).", "r²SCAN response to a field in the DFT code, 2 runs (100 atoms): 40 to 43 s each on one H100.", "r²SCAN+rVV10 force constants in the DFT code, along moves proposed by the learned potential PET-MAD-S 1.6, 2 runs (100 atoms): 138 to 175 s each on 16 vCPUs (AMD EPYC)."]}